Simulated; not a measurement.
{"formula": "SrHfO3", "space_group": "I4/mcm", "property": "quasiparticle band gap", "method": {"name": "G₀W₀ from r²SCAN, without phonons or spin–orbit coupling, but for the values that name the coupling", "program": "dft", "known_error": "In our tests on 47 oxides of early transition metals, G₀W₀ from r²SCAN was nearly always too wide: by 0.3 eV on average against ten band gaps, and by 1.2 against 37 edges of absorption. With Ti, V or Cr that is probably partly because our basis is incomplete."}, "notes": ["For the gap with spin–orbit coupling, each band edge is moved as the coupling moves it in r²SCAN.", "Excitons absorb light below this gap: by some tens of meV in a covalent semiconductor, by up to several tenths of an eV in an oxide, and by 1 to 4 eV where molecular ions or separate groups, such as NO₂⁻ or VO₄³⁻, hold them.", "The DFT code gives the quasiparticle levels, and our own scripts extrapolate them in plane waves and k-points and interpolate them onto a denser mesh of k-points.", "Coordinates of k are in the reciprocal axes of the conventional cell.", "The remaining notes are on the crystal's structure and ground state.", "A real form can lie above another if it is made at high pressure or temperature. DFT can also misrank two forms, as r²SCAN puts rutile above anatase, and hcp Co above bcc."], "caution": "The crystal's structure or ground state is in some doubt; see the notes after the results.", "structure": {"cell": {"a": 5.742, "c": 8.295}, "sites": [["Sr", "4b", 0, 0.5, 0.25], ["Hf", "4c", 0, 0, 0], ["O", "4a", 0, 0, 0.25], ["O", "8h", 0.1958, 0.6958, 0]], "relaxed_in": "r²SCAN", "starting_structure": "a calculated one from the Materials Project"}, "values": {"band_gap_eV": 6.39, "gap_type": "indirect, but nearly direct", "valence_top_at": "zone-boundary point k = (0.5, 0.5, 0)", "conduction_bottom_at": "Γ", "least_direct_gap_eV": 6.47, "least_direct_gap_at": "Γ", "numerical_error_eV": 0.09, "quasiparticle_weight_at_valence_top": 0.77, "quasiparticle_weight_at_conduction_bottom": 0.83, "gap_between_the_same_states_in_r²SCAN_eV": 4.7, "gap_between_the_same_states_with_bare_exchange_eV": 14.6, "band_gap_with_spin_orbit_eV": 6.3, "least_direct_gap_with_spin_orbit_eV": 6.33}, "measured": ["Measured on SrHfO3 (cubic perovskite, Pm-3m): band gap 6.1 eV.", "Measured on SrHfO3 (Pnma): band gap 6.1 eV (film, spectroscopic ellipsometry)."], "ground_state": {"method": "r²SCAN", "program": "dft", "energy_above_hull_meV_per_atom": 7, "band_gap_eV": 4.7, "band_gap_with_spin_orbit_eV": 4.58, "magnetic_order": "none"}, "notes_on_the_results": {"notes": ["On 27 k-points, with the screening and the empty bands cut off at 100 eV, G₀W₀'s gap is an unconverged 5.98 eV. Extrapolating the mesh, from 16 and 27 points, changes that by +0.01 eV. Extrapolating the basis, by runs with harder PAW files and cutoffs of up to 260 eV on a coarser mesh, and by a remainder that is fitted to higher cutoffs in small cells, changes it by +0.40 eV. The numerical error is about ±0.09 eV, mostly from the basis.", "The remaining notes are on the crystal's structure and ground state.", "The crystal lies 7 meV per atom above another structure of this formula, one from the Materials Project in space group Pnma."]}, "run_times": {"this_property": ["G₀W₀@r²SCAN quasiparticle energies with their ground state, 6 runs (10 atoms): from 8 s (4 k-points, 365 bands, 100 eV screening cutoff) to 44 s (4 k-points, 1,356 bands, 260 eV screening cutoff) on 4 vCPUs (AMD EPYC), summing to 1.9 min.", "r²SCAN single point with band energies, 2 runs (10 atoms, 75 k-points): 5 s (bands at 7 k-points) and 6 s (bands at 1 k-point) on 4 vCPUs (AMD EPYC).", "r²SCAN+SOC single point with band energies (10 atoms, 75 k-points, with a search for the band edges over many further k-points): 13 s on 16 vCPUs (AMD EPYC).", "Together these used 12 vCPU-minutes."]}}